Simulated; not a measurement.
{"formula": "PbZnO3", "space_group": "R3c", "property": "Seebeck coefficient against doping and temperature", "of": {"carriers": "holes"}, "method": {"name": "Boltzmann equation at a constant relaxation time, on r²SCAN's bands with spin–orbit coupling", "program": "The DFT code and BoltzTraP2 26.3.1", "known_error": "In our tests on 18 doped crystals with gaps under 1 eV in r²SCAN, it missed 76 measured coefficients by 24 μV/K in the median, and nine in ten by under 100."}, "notes": ["BoltzTraP2 interpolated the bands from 127 k-points that symmetry leaves distinct, and misses further points near the edges by about 1 meV.", "The undoped values hang on the gap, and the coefficient above all on the assumption that electrons and holes have the same relaxation time.", "Each mass is that of one parabolic band with as many holes and the same conductivity or Seebeck coefficient. Those are of the holes alone, and count the undoped crystal's own among them.", "The values without an axis are for grains of all orientations side by side.", "While one sign of carrier conducts, the coefficient depends on how the relaxation time changes with energy, and not on its length. The second set of values has scattering in proportion to the density of states, which in doped crystals missed measurements by more, nearly always falling short, and sometimes had the wrong sign.", "Doping only moves the Fermi level in the static crystal's bands, which is crude at 10²¹ per cm³. Phonon drag and polarons are left out, and whether the crystal can be so doped or so heated isn't calculated.", "The remaining notes are on the crystal's structure and ground state.", "The gap of an oxide of Zn, Cd, In or tetravalent Sn in r²SCAN is often half the real one."], "caution": "Some of these results are doubtful; see the notes after them.", "values": {"net_doping_per_cm3": [1e+18, 1e+19, 1e+20, 1e+21], "seebeck_coefficient_microvolt_per_K": {"300 K": [115, 525, 345, 167], "600 K": [-149, -101, 328, 224], "900 K": [-119, -114, 19, 241]}, "seebeck_coefficient_with_scattering_by_density_of_states_microvolt_per_K": {"300 K": [-428, -277, 218, 103], "600 K": [-154, -187, -306, 3], "900 K": [-104, -112, -170, -258]}, "seebeck_coefficient_by_axis_microvolt_per_K": {"a": {"300 K": [138, 518, 337, 160], "600 K": [-148, -99, 326, 220], "900 K": [-119, -115, 19, 239]}, "c": {"300 K": [61, 544, 368, 184], "600 K": [-150, -106, 333, 233], "900 K": [-118, -114, 20, 246]}}, "conductivity_over_relaxation_time_1e18_per_ohm_m_s": {"300 K": [0.024, 0.11, 1.1, 10], "600 K": [1.0, 0.74, 0.97, 8.1], "900 K": [3.4, 3.1, 2.0, 6.6]}, "conductivity_over_relaxation_time_by_axis_1e18_per_ohm_m_s": {"a": {"300 K": [0.025, 0.12, 1.2, 11], "600 K": [1.0, 0.75, 1.0, 8.3], "900 K": [3.4, 3.1, 2.0, 6.7]}, "c": {"300 K": [0.021, 0.088, 0.87, 9.0], "600 K": [1.0, 0.72, 0.9, 7.7], "900 K": [3.3, 3.0, 2.0, 6.5]}}, "undoped_seebeck_coefficient_microvolt_per_K": {"300 K": -292, "600 K": -151, "900 K": -119}, "undoped_seebeck_coefficient_with_scattering_by_density_of_states_microvolt_per_K": {"300 K": -325, "600 K": -150, "900 K": -103}, "undoped_seebeck_coefficient_by_axis_microvolt_per_K": {"a": {"300 K": -285, "600 K": -150, "900 K": -120}, "c": {"300 K": -306, "600 K": -152, "900 K": -119}}, "undoped_conductivity_over_relaxation_time_1e18_per_ohm_m_s": {"300 K": 0.046, "600 K": 1.1, "900 K": 3.4}, "undoped_conductivity_over_relaxation_time_by_axis_1e18_per_ohm_m_s": {"a": {"300 K": 0.047, "600 K": 1.1, "900 K": 3.5}, "c": {"300 K": 0.045, "600 K": 1.1, "900 K": 3.3}}, "undoped_carriers_of_each_sign_per_cm3": {"300 K": 2.9e+17, "600 K": 7.5e+18, "900 K": 2.7e+19}, "fermi_level_below_the_valence_band_top_eV": {"300 K": [-0.14, -0.08, -0.02, 0.05], "600 K": [-0.25, -0.22, -0.12, 0.01], "900 K": [-0.34, -0.33, -0.24, -0.06]}, "conductivity_mass_in_electron_masses": {"300 K": [2.6, 2.6, 2.6, 2.8], "600 K": [3.3, 3.3, 3.3, 3.5], "900 K": [4.2, 4.2, 4.2, 4.4]}, "seebeck_mass_in_electron_masses": {"300 K": [6.7, 6.7, 6.8, 7.2], "600 K": [6.1, 6.1, 6.1, 6.0], "900 K": [5.4, 5.4, 5.4, 5.2]}, "highest_power_factor_over_relaxation_time_1e10_W_per_m_K2_s": {"300 K": 28, "600 K": 41, "900 K": 39}, "doping_at_that_power_factor_per_cm3": {"300 K": 1e+21, "600 K": 1e+21, "900 K": 1e+21}, "seebeck_coefficient_at_that_power_factor_microvolt_per_K": {"300 K": 167, "600 K": 224, "900 K": 241}, "gap_of_these_bands_eV": 0.22}, "structure": {"cell": {"a": 5.429, "c": 14.352}, "sites": [["Pb", "6a", 0, 0, 0], ["Zn", "6a", 0, 0, 0.218], ["O", "18b", 0.042, 0.3595, 0.2749]], "relaxed_in": "r²SCAN", "starting_structure": "a calculated one from the Materials Project"}, "ground_state": {"method": "r²SCAN", "program": "dft", "energy_above_hull_meV_per_atom": 12, "magnetic_order": "none"}, "notes_on_the_results": {"notes": ["The undoped crystal's own electrons and holes change the coefficient by 10 μV/K or more up to 10¹⁹ per cm³ at 300 K, up to 10²⁰ at 600 K and up to 10²¹ at 900 K, and the second set's often at heavier doping and lower temperature too. Those values, of which some even have their sign reversed, hang on the gap, and on giving electrons and holes the same relaxation time. r²SCAN usually makes a gap too narrow. HSE06 gives these bands a gap of 1.19 eV.", "The bands have a gap of 0.22 eV, against a gap of 0.22 eV without spin–orbit coupling.", "Within 0.3 eV of their top, the valence bands have maxima at Γ (one valley), at Γ (one valley, 0.03 eV lower), at a point near k = (0.3, 0.29, 0.01) (2 valleys, in one spin–orbit branch, 0.28 eV lower) and at a point near k = (0.29, 0.29, 0) (6 valleys, in one spin–orbit branch, 0.30 eV lower). Here k is in the reciprocal axes of the conventional cell. Valleys with a barrier of under 15 meV between them count as one. Where the coupling parts the spins, a valley that is named for a point may lie beside it.", "The highest power factor is sought among the dopings of 10¹⁷ to 10²¹ per cm³ that give the coefficient the carriers' own sign, and leave the Fermi level within 0.5 eV of the gap. At 300, 600 and 900 K it is still rising at one of those limits."]}, "run_times": {"this_property": ["r²SCAN+SOC single point with band energies, 3 runs (10 atoms, 162 k-points): from 13 s (bands at 22 k-points) to 34 s (bands at 89 k-points) on 16 vCPUs (Intel Xeon), summing to 65 s.", "BoltzTraP2, band interpolation and Boltzmann transport (10 atoms, 20 bands, 127 irreducible k-points): 10 s on 4 vCPUs (AMD EPYC).", "BoltzTraP2, band interpolation and search for valleys (10 atoms, 20 bands, 127 irreducible k-points): 3 s on 4 vCPUs (AMD EPYC).", "Together these used 18 vCPU-minutes."]}}